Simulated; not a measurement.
{"formula": "CsSbS2", "space_group": "P2_1/c", "property": "electric field gradients and quadrupole couplings", "method": {"name": "r²SCAN+rVV10", "program": "dft", "known_error": "In our tests on 74 crystals, 83 quadrupole couplings of various elements lay typically 10% from the measured ones, and within 25% four times in five, though small ones can be far off."}, "notes": ["The gradients are for atoms at rest. Vzz is the tensor's principal value of largest size. A coupling is the size of eQVzz/h, for the isotope's tabulated quadrupole moment Q (Stone, IAEA, INDC(NDS)-0833, 2021). A site's number counts its element's sites in the structure's order.", "Spin–orbit coupling is left out, which can move the gradients at and beside Sb. In our tests it moved some heavy elements' by next to nothing, and Bi's in Bi₂Se₃ by over half.", "The remaining notes are on the crystal's structure and ground state.", "The gap in r²SCAN+rVV10 is typically 20 to 30% too narrow, by our tests."], "structure": {"cell": {"a": 7.539, "b": 9.802, "c": 7.121, "beta": 102.32}, "sites": [["Cs", "4e", 0.1564, 0.0688, 0.2896], ["Sb", "4e", 0.4059, 0.6675, 0.3617], ["S", "4e", 0.1849, 0.7452, 0.547], ["S", "4e", 0.3174, 0.0655, 0.8019]], "relaxed_in": "r²SCAN+rVV10", "starting_structure": "a measured one from the Crystallography Open Database"}, "values": {"sites": {"Cs": {"Vzz_1e21_V_per_m2": 4.87, "asymmetry": 0.04, "isotope": "133Cs", "quadrupole_coupling_size_MHz": 0.404, "highest_NQR_line_MHz": 0.086}, "Sb": {"Vzz_1e21_V_per_m2": -28.4, "asymmetry": 0.64, "Vzz_axis": "at 41° to its shortest bond (to S)", "isotope": "121Sb", "quadrupole_coupling_size_MHz": 373, "highest_NQR_line_MHz": 105}, "S1": {"Vzz_1e21_V_per_m2": -12.9, "asymmetry": 0.74, "isotope": "33S", "quadrupole_coupling_size_MHz": 21.7, "highest_NQR_line_MHz": 11.8}, "S2": {"Vzz_1e21_V_per_m2": 12.7, "asymmetry": 0.3, "isotope": "33S", "quadrupole_coupling_size_MHz": 21.3, "highest_NQR_line_MHz": 10.8}}}, "ground_state": {"method": "r²SCAN+rVV10", "program": "dft", "energy_above_hull_meV_per_atom": 0, "magnetic_order": "none"}, "notes_on_the_results": {"notes": ["By Löwdin's projections, Sb's p orbital along the axis of Vzz holds 0.98 electrons, and the two across it 0.75 each on average. These counts move charge from anions to cations, so they compare only between sites with like neighbours, and to about 0.03 electron. In our tests such counts followed large changes of a gradient, but not always those of about 10%."]}, "run_times": {"this_property": ["r²SCAN+rVV10 single point with electric field gradients (16 atoms, 90 k-points): 19 s on 16 vCPUs (AMD EPYC).", "r²SCAN+rVV10 single point (16 atoms, 90 k-points): 19 s on 16 vCPUs (AMD EPYC).", "Together these used 10 vCPU-minutes."]}}